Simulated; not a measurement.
{"formula": "MgTiSn(PO4)3", "space_group": "R3c", "property": "refractive index and optical absorption", "method": {"name": "r²SCAN+U by independent particles, moved to HSE06's gap, without excitons, local fields, phonons or spin–orbit coupling", "program": "dft", "known_error": "We have no test on magnets, and in our tests on 54 other crystals with direct gaps over 1.2 eV, it missed the refractive index measured below the gap by 3% on average."}, "notes": ["In a magnet one shift for all transitions is crude, and those within an ion's own shell, which colour many such crystals, are missing.", "HSE06 can hold up moments and open a false gap in a compound that is really a metal, as many with one d electron or a mixed valence are.", "The onsets share the error of HSE06's gap. In our tests on seven magnetic oxides of Ti or V, HSE06's gap was 0.9 to 2.2 eV wider than the measured one.", "The remaining notes are on the crystal's structure and ground state.", "r²SCAN+U can choose the wrong magnetic order, or give one to a crystal that really has none.", "A U can give moments to a compound with one d electron that really has none, as it does the metal SrVO₃, and VO₂, whose ions really pair."], "caution": "The crystal's structure or ground state is in some doubt; see the notes after the results.", "values": {"refractive_index_at_long_wavelengths": 1.67, "electronic_permittivity": 2.78, "refractive_index_at_589_nm": 1.69, "refractive_index_at_589_nm_by_polarisation": {"across c": 1.68, "along c": 1.7}, "birefringence_at_long_wavelengths": 0.016, "birefringence_at_589_nm": 0.015, "abbe_number": null, "onset_of_direct_absorption_at_1_per_μm_eV": 2.97, "onset_above_band_gap_eV": 0.49, "onset_of_direct_absorption_at_10_per_μm_eV": 5.96, "direct_absorption_at_589_nm_per_μm": 0, "efficiency_of_an_ideal_solar_cell_0.5_μm_thick_by_direct_absorption_percent": 2.2}, "structure": {"cell": {"a": 8.684, "c": 20.731}, "sites": [["Mg", "6a", 0, 0, -0.0003], ["Ti", "6a", 0, 0, 0.1394], ["Sn", "6a", 0, 0, 0.3516], ["P", "18b", -0.0012, 0.2975, 0.2446], ["O", "18b", 0.013, 0.1789, 0.9208], ["O", "18b", 0.1304, 0.4647, 0.9732], ["O", "18b", 0.1409, 0.4605, 0.8517], ["O", "18b", 0.1637, 0.4832, 0.2374]], "relaxed_in": "r²SCAN+U (U = 1.4 eV on Ti)", "starting_structure": "a calculated one from the Materials Project"}, "ground_state": {"method": "r²SCAN+U", "program": "dft", "energy_above_hull_meV_per_atom": 39, "magnetic_order": "ferromagnetic", "kind_of_order_is_decided_in_this_method": false}, "notes_on_the_results": {"notes": ["Every transition is moved up by 0.90 eV, which makes the least direct gap 2.48 eV, as in HSE06. That is also its band gap.", "The transition across r²SCAN+U's least direct gap, at Γ, is forbidden or nearly so: its Kane energy 2|p|²/m is under 0.01 eV. No transition at that point up to 3.0 eV higher has a mean Kane energy of 1 eV.", "Direct absorption that is under 1 per μm, but can still matter in a thick piece, begins at the least direct gap of 2.48 eV.", "The polarisations' onsets lie close together: their spread, from where one reaches 1 per μm to where all do, is 0.03 eV.", "Up to 9 eV, the mean ε₂, smoothed by 0.1 eV, has peaks of 1.3 at 6.9 eV and 1.7 at 8.2 eV.", "The mean index rises by 0.0176 from 656 to 486 nm, for an Abbe number of 39.1, which doesn't count, since the crystal absorbs at or near those wavelengths.", "Sunlight (AM1.5G) offers 6.5 mA/cm² above the band gap of 2.48 eV, of which a film 500 nm thick on a mirror, with no reflection at its front, absorbs 1.1. With only the radiative loss of a perfect absorber with that gap, a film's efficiency would be 2.2%.", "The remaining notes are on the crystal's structure and ground state.", "The magnetic order is undecided, since the lowest states are too close to rank with confidence."]}, "run_times": {"this_property": ["HSE06 single point with band energies (36 atoms, 16 k-points, bands at 2 k-points, spin-polarised): 97 s on 16 vCPUs (AMD EPYC).", "r²SCAN+U single point with independent-particle optics (36 atoms, 128 k-points, 235 bands, k·p interpolation between the k-points, spin-polarised): 1.7 min on 16 vCPUs (AMD EPYC).", "r²SCAN+U single point with independent-particle optics (36 atoms, 128 k-points, 1 k-point for the optics, 60 empty bands, spin-polarised): 74 s on 16 vCPUs (AMD EPYC).", "Together these used 73 vCPU-minutes."]}}